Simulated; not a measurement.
{"formula": "KPrTe4", "space_group": "P4/nbm", "property": "quasiparticle band gap", "method": {"name": "G₀W₀ from r²SCAN, without phonons or spin–orbit coupling, but for the values that name the coupling", "program": "our DFT code", "known_error": "In our tests on six semiconductors with 4f electrons in the core, G₀W₀ from r²SCAN missed the measured optical gap by up to 0.5 eV, either way."}, "notes": ["The 4f electrons of Pr are held in the core, so this is the gap between the other bands, and any 4f level inside it is missed. There is no harder PAW file with that core, so every run has the usual one for Pr.", "Spin–orbit coupling on Te can narrow the gap by tenths of an eV or more where its p or d states form a band edge, above all a degenerate one.", "Our DFT code gives the quasiparticle levels, and our own scripts extrapolate them in plane waves and k-points and interpolate them onto a denser mesh of k-points.", "Coordinates of k are in the reciprocal axes of the conventional cell.", "The remaining notes are on the crystal's structure and ground state.", "Pr is calculated as trivalent, with its 4f electrons held in the core, so their moment and levels are left out. Its PAW file is pslibrary's, regenerated with an added f projector that was set by agreement with VASP.", "The ground state's values with spin–orbit coupling are our DFT code's without it, plus the changes that VASP finds in r²SCAN, since our DFT code can't add it with our PAW files that hold 4f electrons in the core."], "structure": {"origin_choice": 2, "cell": {"a": 6.946, "c": 8.707}, "sites": [["K", "2a", 0.25, 0.25, 0], ["Pr", "2b", 0.25, 0.25, 0.5], ["Te", "8m", 0.1078, 0.8922, 0.2789]], "relaxed_in": "r²SCAN+rVV10", "starting_structure": "a measured one from the Crystallography Open Database"}, "values": {"band_gap_eV": 1.14, "gap_type": "indirect", "valence_top_at": "Γ", "conduction_bottom_at": "near k = (0.29, 0.25, 0.04)", "least_direct_gap_eV": 1.99, "least_direct_gap_at": "Γ", "numerical_error_eV": 0.06, "quasiparticle_weight_at_valence_top": 0.77, "quasiparticle_weight_at_conduction_bottom": 0.77, "gap_between_the_same_states_in_r²SCAN_eV": 0.47, "gap_between_the_same_states_with_bare_exchange_eV": 5.3, "band_gap_with_spin_orbit_eV": 1.09, "least_direct_gap_with_spin_orbit_eV": 1.92}, "ground_state": {"method": "r²SCAN+rVV10", "program": "our DFT code", "energy_above_hull_meV_per_atom": 0, "band_gap_eV": 0.45, "band_gap_with_spin_orbit_eV": 0.4, "magnetic_order_without_4f_moments": "none"}, "notes_on_the_results": {"notes": ["G₀W₀ starts from r²SCAN without rVV10, whose gap on this structure is 0.47 eV.", "On 32 k-points, with the screening and the empty bands cut off at 100 eV, G₀W₀'s gap is an unconverged 1.08 eV. Extrapolating the mesh, from 16 and 32 points, changes that by 0.00 eV. Extrapolating the basis, by runs with harder PAW files and cutoffs of up to 260 eV on a coarser mesh, and by a remainder that is fitted to higher cutoffs in small cells, changes it by +0.06 eV. An edge lies between the mesh's points, where the correction is interpolated. The numerical error is about ±0.06 eV, mostly from the basis.", "The gap with spin–orbit coupling is G₀W₀'s, less the 0.05 eV that the coupling takes from the gap in VASP's r²SCAN on this structure. That is only an estimate. The least direct gap with it is estimated in the same way. The coupling can't be added in our DFT code, since our PAW files with 4f electrons in the core are only scalar-relativistic."]}, "run_times": {"this_property": ["Our DFT code, G₀W₀@r²SCAN quasiparticle energies with their ground state, 3 runs (12 atoms): from 33 s (32 k-points, 1,038 bands, 100 eV screening cutoff) to 2.5 min (2 k-points, 4,083 bands, 260 eV screening cutoff) on 16 vCPUs, summing to 3.7 min.", "Our DFT code, G₀W₀@r²SCAN quasiparticle energies with their ground state, 3 runs (12 atoms, 2 k-points): from 30 s (1,038 bands, 100 eV screening cutoff) to 2.4 min (2,106 bands, 165 eV screening cutoff) on 4 vCPUs (Intel Xeon), summing to 3.8 min.", "Together these used 75 vCPU-minutes."]}}